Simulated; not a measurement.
{"formula": "Ni9In2Sn", "space_group": "P4/mmm", "property": "electric field gradients and quadrupole couplings", "method": {"name": "r²SCAN", "program": "dft", "known_error": "In our tests on 74 crystals, none a known magnet or with a U, 83 quadrupole couplings lay typically 10% from the measured ones, but small ones can be far off, and in four salts with nearly degenerate d orbitals Fe's Mössbauer splittings were mostly 1.6 to 3 times too large."}, "notes": ["Spin–orbit coupling is left out, which can move the gradients at and beside In and Sn. In our tests it moved some heavy elements' by next to nothing, and Bi's in Bi₂Se₃ by over half.", "The gradients are those of the magnetic state, whose order, uneven filling of the orbitals or slight distortion can give a site a gradient or an asymmetry that the structure's symmetry forbids."], "caution": "Some of these results are doubtful; see the notes after them.", "structure": {"cell": {"a": 3.696, "c": 11.085}, "sites": [["Ni", "1a", 0, 0, 0], ["Ni", "2e", 0, 0.5, 0.5], ["Ni", "2g", 0, 0, 0.3324], ["Ni", "4i", 0, 0.5, 0.1655], ["In", "2h", 0.5, 0.5, 0.3333], ["Sn", "1c", 0.5, 0.5, 0]], "relaxed_in": "r²SCAN", "starting_structure": "a calculated one from the Alexandria database"}, "values": {"sites": null}, "ground_state": {"method": "r²SCAN", "program": "dft", "energy_above_hull_meV_per_atom": 51, "magnetic_order": "ferromagnetic"}, "notes_on_the_results": {"notes": ["The gradients are for atoms at rest. Vzz is the tensor's principal value of largest size, in 10²¹ V/m², and η its asymmetry. C_Q is the size of eQVzz/h, for ¹¹⁵In, which has spin 9/2 and Q = +772 mb (Stone, IAEA, INDC(NDS)-0833, 2021). A site's number counts its element's sites in the structure's order. None is given as a value, since a gradient at In didn't settle.", "The gradient at In didn't settle, since its Vzz of about +0.15 changes by 0.04 on a coarser mesh of k-points.", "Vzz at other sites: Ni1 −3.37, Ni2 +0.49 (with η = 0.94, so of unsure sign), Ni3 −0.73, Ni4 −2.26, Sn −0.15.", "At another element's site that isn't called unsure, a coarser mesh of k-points may change the gradient by up to a quarter, or by 0.04 × 10²¹ V/m² where it is small.", "The remaining notes are on the crystal's structure and ground state.", "DFT often gives a metal weak moments that the real one lacks, so this one's may not be real."]}, "run_times": {"this_property": ["r²SCAN single point with electric field gradients, 2 runs (12 atoms, spin-polarised): 44 s (588 k-points) and 63 s (1,152 k-points) on 16 vCPUs (AMD EPYC)."]}}